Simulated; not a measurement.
{"formula": "C10H8O2", "space_group": "P2_1", "property": "relaxed structure and formation energy", "method": {"name": "r²SCAN+rVV10", "program": "dft", "known_error": "On molecular and organic crystals with hydrogen in our tests, none with a Hubbard U, it put 14 formation energies 0.1 eV per atom below their measured enthalpies, and made volumes 5% too small, on average. Its competing phases and elements may have used any of our builds. Put on one zero, their energies agreed within 0.13 meV per atom in nine of ten, but about one magnetic run in fifty ended in another state."}, "notes": ["The hull is built from a list of measured and predicted phases of these elements, in the same method. Most of those were relaxed by a learned potential and then loosely by DFT, which in a few left the potential's cell as it was.", "The formation energy leaves out zero-point energy, which matters with so much hydrogen.", "The cohesive energy is relative to free atoms, and not to free molecules.", "An organic compound can lie far above the hull and still keep, since its bonds change only over high barriers.", "The groups are judged by their atoms' distances, and leave out bonds to metals.", "A label such as C1 counts that element's sites, in the structure's order.", "The formation energy is relative to graphite, H₂ molecules and O₂ molecules.", "Our list of phases has no other structure of this formula, so none was compared.", "In a crystal of molecules, the gap in r²SCAN+rVV10 was typically 35 to 45% narrower than by G₀W₀ in our tests."], "structure": {"cell": {"a": 3.886, "b": 15.958, "c": 5.838, "beta": 95.28}, "sites": [["C", "2a", 0.0086, 0, 0.3774], ["C", "2a", 0.0285, 0.1478, 0.497], ["C", "2a", 0.0734, 0.4173, 0.5845], ["C", "2a", 0.0723, 0.5616, 0.4661], ["C", "2a", 0.2348, 0.3951, 0.3886], ["C", "2a", 0.2398, 0.5402, 0.2697], ["C", "2a", 0.2518, 0.6863, 0.167], ["C", "2a", 0.3164, 0.4555, 0.2327], ["C", "2a", 0.3295, 0.6062, 0.1205], ["C", "2a", 0.3396, 0.761, 0.0346], ["H", "2a", 0.0067, 0.3691, 0.7027], ["H", "2a", 0.1385, 0.0185, 0.2289], ["H", "2a", 0.1056, 0.7937, 0.9653], ["H", "2a", 0.4931, 0.8045, 0.1472], ["H", "2a", 0.2961, 0.3297, 0.362], ["H", "2a", 0.5153, 0.2422, 1.1074], ["H", "2a", 0.4469, 0.4386, 0.0828], ["H", "2a", 0.4652, 0.5936, 0.9702], ["O", "2a", 0.0774, 0.7068, 0.3522], ["O", "2a", 0.2003, 0.1726, 0.3474]], "relaxed_in": "r²SCAN+rVV10", "before_relaxation": {"source": "a measured one from the Crystallography Open Database", "space_group": "P2_1", "cell": {"a": 4.05, "b": 16.162, "c": 5.946, "beta": 94.3}, "sites": [["C", "2a", 0.0124, 0, 0.3897], ["C", "2a", 0.0129, 0.1468, 0.5068], ["C", "2a", 0.0643, 0.4183, 0.5748], ["C", "2a", 0.0783, 0.56, 0.4579], ["C", "2a", 0.2289, 0.3958, 0.3843], ["C", "2a", 0.2485, 0.5395, 0.2675], ["C", "2a", 0.2687, 0.6815, 0.1622], ["C", "2a", 0.3138, 0.4547, 0.2351], ["C", "2a", 0.3412, 0.6051, 0.1208], ["C", "2a", 0.3645, 0.7564, 0.0339], ["H", "2a", 0.0061, 0.3772, 0.679], ["H", "2a", 0.1264, 0.0155, 0.2622], ["H", "2a", 0.2706, 0.7524, 0.8775], ["H", "2a", 0.2792, 0.8061, 0.104], ["H", "2a", 0.2811, 0.3394, 0.3594], ["H", "2a", 0.3937, 0.2597, 0.9638], ["H", "2a", 0.4202, 0.4382, 0.1053], ["H", "2a", 0.4569, 0.5922, 0.9921], ["O", "2a", 0.0924, 0.7046, 0.3466], ["O", "2a", 0.1785, 0.1714, 0.3569]]}}, "values": {"formation_energy_eV_per_atom": -0.202, "energy_above_hull_meV_per_atom": 183, "cohesive_energy_eV_per_atom": 5.28, "band_gap_eV": 3.0, "gap_is_direct": false, "least_direct_gap_eV": 3.11, "density_g_per_cm3": 1.48, "volume_Å3_per_atom": 9.01, "magnetic_order": "none", "covalent_groups_of_non_metals_per_formula_unit": {"C10H8O2": 1}, "dimensions_of_bonding": 0, "is_polar": true, "nearest_neighbours_Å": {"C–H": 1.08, "C–O": 1.21, "C–C": 1.35}, "neighbours": {"C1, C3, C5, C8 and C9": "1 H at 1.08 to 1.09 Å and 2 C at 1.35 to 1.43 Å (C–C–C 120 to 121°)", "C2": "2 O at 1.21 and 1.38 Å and 1 C at 1.45 Å", "C4 and C6": "3 C at 1.40 to 1.45 Å", "C7": "2 C at 1.35 and 1.48 Å and 1 O at 1.37 Å", "C10": "3 H at 1.09 Å and 1 C at 1.48 Å", "H1, H2, H3, H4, H5, H6, H7 and H8": "1 C at 1.08 to 1.09 Å", "O1": "2 C at 1.37 and 1.38 Å (123° apart)", "O2": "1 C at 1.21 Å"}, "lowest_mixture_of_other_formulas": [{"formula": "C", "share_of_atoms": 0.45}, {"formula": "H2O", "space_group": "R-3", "share_of_atoms": 0.3, "formation_energy_eV_per_atom": -1.067, "structure_is_from": "the Materials Project"}, {"formula": "CH4", "space_group": "I-43m", "share_of_atoms": 0.25, "formation_energy_eV_per_atom": -0.258, "structure_is_from": "the Materials Project"}], "energy_above_that_mixture_meV_per_atom": 183}, "measured": ["The calculation began from the structure of COD 4027223 (Journal of Organic Chemistry, 2012, doi:10.1021/jo300501j).", "Measured: volume 9.70 Å³/atom (200 K, diffraction)."], "notes_on_the_results": {"notes": ["DFT reaches this structure both by itself and after a learned potential has taken the relaxation's first steps. No distortion of lower symmetry was looked for, except any that an order of spins or orbitals brings, so the crystal may be unstable against one.", "Its volume ends 7% smaller than in the measured structure from which it began. The calculation leaves out thermal and zero-point expansion.", "The strongest bonds, judged by their lengths, form separate C₁₀H₈O₂ groups, and the shortest contact between those is H–O at 2.24 Å. Between atoms other than H it is O–O at 3.22 Å.", "No moments survive from a start with parallel spins.", "The band gap is indirect, from the zone-boundary point k = (0.5, 0, 0) to the zone-boundary point k = (0, 0, 0.5). The least direct gap lies at the zone-boundary point k = (0.5, 0, 0). Here k is in the reciprocal axes of the conventional cell."]}, "run_times": {"relaxation_and_ground_state": ["The learned potential PET-MAD, first guess at the structure, which DFT may not use (40 atoms): 41 s on 4 vCPUs (Intel Xeon).", "r²SCAN+rVV10 single point, 2 runs (40 atoms, 24 k-points, spin-polarised): 26 to 29 s each on 16 vCPUs (Intel Xeon).", "r²SCAN+rVV10 relaxation, 5 runs (40 atoms): from 5 s (24 k-points, 2 steps) to 38 s (24 k-points, 14 steps) on 16 vCPUs, summing to 96 s.", "r²SCAN+rVV10 single point with band energies, 3 runs (40 atoms, 24 k-points): from 10 s (bands at 20 k-points) to 26 s (bands at 79 k-points) on 16 vCPUs (Intel Xeon), summing to 47 s.", "Together these used 56 vCPU-minutes."]}}